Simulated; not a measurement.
{"formula": "Nb9O21(AsO4)", "space_group": "C2", "property": "band gap", "method": {"name": "HSE06, without phonons or spin–orbit coupling, but for the values that name the coupling", "program": "dft", "known_error": "In our tests on 25 oxides of early transition metals to which it gave 2 to 4 eV, HSE06 missed the measured gap, mostly an edge of absorption, by 0.4 eV on average, and was usually too wide."}, "notes": ["HSE06's band edges were sought on its k-mesh, at points where the ground state's bands lie at or near their edges, and where its own levels pointed to a narrower gap. So a place that symmetry doesn't fix is usually taken from those bands, and is only rough.", "Coordinates of k are in the reciprocal axes of the conventional cell."], "values": {"band_gap_eV": 3.73, "gap_type": "indirect", "valence_top_at": "near k = (0, 0.5, 0.49)", "conduction_bottom_at": "near k = (1, 0.26, 0)", "least_direct_gap_eV": 3.84, "least_direct_gap_at": "near k = (1, 0.24, −1)", "band_gap_with_spin_orbit_eV": 3.73}, "structure": {"cell": {"a": 22.256, "b": 3.829, "c": 15.737, "beta": 135}, "sites": [["Nb", "2a", 0, 0, 0], ["Nb", "4c", 0.1069, 0.9618, 0.3251], ["Nb", "4c", 0.1155, 0.9668, 0.7892], ["Nb", "4c", 0.1737, 0.4522, 0.5582], ["Nb", "4c", 0.2182, 0.9569, 0.1114], ["As", "2b", 0, 0.7094, 0.5], ["O", "2a", 0, 0.4712, 0], ["O", "4c", 0.0115, 0.9663, 0.7307], ["O", "4c", 0.0517, 0.4734, 0.4777], ["O", "4c", 0.0512, 0.9633, 0.1675], ["O", "4c", 0.074, 0.9454, 0.6257], ["O", "4c", 0.1123, 0.4642, 0.3634], ["O", "4c", 0.1163, 0.9632, 0.0651], ["O", "4c", 0.1467, 0.4548, 0.8044], ["O", "4c", 0.1577, 0.9642, 0.5109], ["O", "4c", 0.1757, 0.9472, 0.9579], ["O", "4c", 0.2178, 0.9713, 0.3935], ["O", "4c", 0.2192, 0.4524, 0.7077], ["O", "4c", 0.249, 0.9549, 0.8613]], "relaxed_in": "r²SCAN", "starting_structure": "a calculated one from the Materials Project"}, "ground_state": {"method": "r²SCAN", "program": "dft", "energy_above_hull_meV_per_atom": 0, "band_gap_eV": 2.73, "magnetic_order": "none"}, "notes_on_the_results": {"notes": ["Spin–orbit coupling doesn't change the gap in r²SCAN on this structure, and so is taken not to change HSE06's."]}, "run_times": {"this_property": ["HSE06 single point with band energies (35 atoms, 24 k-points, bands at 6 k-points): 1.9 min on 32 vCPUs (Intel Xeon).", "r²SCAN+SOC single point with band energies (35 atoms, 24 k-points, with a search for the band edges over many further k-points): 3.0 min on 16 vCPUs (AMD EPYC).", "Together these used 1.8 vCPU-hours.", "Of these, the runs added for a study of the band edges with spin–orbit coupling (methods run: r²SCAN+SOC) used 49 vCPU-minutes.", "A calculation may also rest on runs that weren't added for it."]}}